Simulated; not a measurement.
{"formula": "Ti4CoNi", "space_group": "P4/mcc", "property": "relaxed structure and formation energy", "method": {"name": "r²SCAN", "program": "dft", "known_error": "On magnetic metals in our tests, it missed measured formation enthalpies by 0.08 eV per atom and volumes by 2% on average. Its competing phases and elements may have used any of our builds. Put on one zero, their energies agreed within 0.13 meV per atom in nine of ten, but about one magnetic run in fifty ended in another state."}, "notes": ["A learned potential took the relaxation's first steps, and DFT finished it. No distortion of lower symmetry was looked for, except any that an order of spins or orbitals brings, so the crystal may be unstable against one.", "The hull is built from a list of measured and predicted phases of these elements, in the same method. Most of those were relaxed by a learned potential and then loosely by DFT, which in a few left the potential's cell as it was.", "In our tests the cohesive energies of 22 transition metals missed by 0.4 eV per atom on average, and a compound carries its elements' errors in proportion.", "The states at the Fermi level are averaged over about 0.1 eV.", "The formation energy is relative to ω-Ti (lower in r²SCAN than its usual form), ferromagnetic fcc Co (lower in r²SCAN than its usual form) and ferromagnetic fcc Ni.", "r²SCAN puts the magnetic metals Cr, Fe and Co too low in energy beside many of their compounds, so one that has been made can seem unstable, most of all where that element is among its competing phases. In our tests, the formation energies of CoSb, Co₂P, Zr₂Co, HfCo₂, FeGe, FeSi and Cr₃Si lay about 0.1 to 0.2 eV per atom above measured ones, but those of Pt's alloys with Cr or Fe (CrPt₃, FePt, FePt₃ and Fe₃Pt) lay about as far below."], "caution": "Some of these results are doubtful; see the notes after them.", "structure": {"cell": {"a": 5.912, "c": 5.05}, "sites": [["Ti", "8m", 0.1621, 0.328, 0], ["Co", "2a", 0, 0, 0.25], ["Ni", "2c", 0.5, 0.5, 0.25]], "relaxed_in": "r²SCAN", "before_relaxation": {"source": "a calculated one from the Alexandria database", "space_group": "P4/mcc", "cell": {"a": 5.962, "c": 5.027}, "sites": [["Ti", "8m", 0.1596, 0.3309, 0], ["Co", "2a", 0, 0, 0.25], ["Ni", "2c", 0.5, 0.5, 0.25]]}}, "values": {"formation_energy_eV_per_atom": -0.21, "energy_above_hull_meV_per_atom": 66, "cohesive_energy_eV_per_atom": 4.9, "band_gap_eV": 0.0, "states_at_fermi_level_per_eV_per_atom": 1.15, "unenhanced_sommerfeld_coefficient_mJ_per_K2_per_mol_of_atoms": 2.72, "density_g_per_cm3": 5.82, "volume_Å3_per_atom": 14.71, "magnetic_order": "antiferromagnetic", "kind_of_order_is_decided_in_this_method": false, "net_moment_μB_per_formula_unit": 0.0, "dimensions_of_bonding": 3, "is_polar": false, "nearest_neighbours_Å": {"Ti–Co": 2.5, "Ni–Ni": 2.52}, "neighbours": {"Ti": "2 Co at 2.50 Å, 2 Ni at 2.57 Å and 11 Ti at 2.79 to 3.24 Å", "Co": "8 Ti at 2.50 Å and 2 Co at 2.52 Å", "Ni": "2 Ni at 2.52 Å and 8 Ti at 2.57 Å"}, "lowest_mixture_of_other_formulas": [{"formula": "Ti2Ni", "space_group": "Fd-3m", "share_of_atoms": 0.5, "formation_energy_eV_per_atom": -0.28, "structure_is_from": "the Materials Project"}, {"formula": "TiCo", "space_group": "Pm-3m", "share_of_atoms": 0.333, "formation_energy_eV_per_atom": -0.408, "structure_is_from": "the Materials Project"}, {"formula": "Ti", "share_of_atoms": 0.167}], "energy_above_that_mixture_meV_per_atom": 66}, "notes_on_the_results": {"notes": ["Another structure of this formula, one from OQMD in space group P4/mmm, lies 57 meV per atom below the crystal. That structure has a formation energy of −0.267 eV per atom and 14.4 Å³ per atom, and is listed with 6 atoms in its primitive cell. On its own mesh of k-points, that structure's gap is zero in r²SCAN.", "The magnetic order is undecided, since the lowest states are too close to rank with confidence. DFT often gives a metal weak moments that the real one lacks, so this one's may not be real."]}, "run_times": {"relaxation_and_ground_state": ["The learned potential PET-OMat, first guess at the structure, which DFT may not use (12 atoms): 9 s on 4 vCPUs (AMD EPYC).", "r²SCAN single point, 9 runs (12 atoms): from 12 s (180 k-points, light settings) to 45 s (180 k-points, spin-polarised, light settings) on 4 vCPUs (Intel Xeon), summing to 3.8 min.", "r²SCAN single point, 8 runs (24 atoms, spin-polarised): from 14 s to 88 s (both of those: 90 k-points, light settings) on 16 vCPUs, summing to 6.1 min.", "r²SCAN relaxation, 2 runs (12 atoms, 250 k-points, spin-polarised): 48 s (8 steps) and 51 s (7 steps) on 16 vCPUs (Intel Xeon).", "r²SCAN single point with band energies (24 atoms, 250 k-points, bands at 74 k-points, spin-polarised): 2.2 min on 16 vCPUs (Intel Xeon).", "Together these used 2.9 vCPU-hours."]}}